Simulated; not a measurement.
{"formula": "Ba3Tb2P4S16", "space_group": "Pbcn", "property": "relaxed structure and ground state", "method": {"name": "r²SCAN+D4", "program": "our DFT code", "in_general": "The crystal is relaxed with density functional theory in our DFT code, a plane-wave PAW code, using r²SCAN+D4, with spin. That is r²SCAN, a meta-GGA functional, with the D4 correction for dispersion forces. DFT starts from a learned potential's guess (PET-MAD or PET-OMat) where that lies near the starting structure, and from the starting structure too where the guess goes far. A few collinear magnetic orders are tried wherever a moment survives, and the relaxation keeps the starting symmetry unless such an order lowers it. All this is at 0 K, for perfectly ordered crystals, without zero-point energy, spin–orbit coupling or a Hubbard U. D4 adds an attraction between pairs of atoms, whose strength goes by their elements, their numbers of neighbours and their estimated charges, and a term for triples. For many elements the pairs' strength can change abruptly with the number of neighbours, which put steps of up to 40 meV per atom in the energies of their measured crystals as we scaled the cells. Such steps turned up with Be, Na, Mg, K, Ca, Cr, Mn, Fe, Co, Ni, Rb, Sr, Tc, Ru, Pd, In, Sn, Cs, Ba, Eu, Re, Os, Tl and Pb, though seldom with some of them. Smaller ones, of up to about 7 meV per atom, also turned up with some of the other elements, most often Mo and W.", "caveats": ["Holding 4f in the core leaves false steps in formation energy. Beyond La's own error against measurement, our sesquioxides in plain r²SCAN are bound too weakly by 0.4 eV for each Pr, 0.25 for Nd and 0.1 for Sm, and too strongly by up to 0.1 for Tb to Er and 0.2 for Tm.", "The steps are smaller in alloys. The energy above competing phases mostly cancels these steps. A frozen 4f shell overstates the lanthanides' contraction. In our r²SCAN tests against measured cells, insulators' volumes were typically 2% too large with Pr or Nd and 1 to 2% too small with Dy to Tm, against 0.5% too large with Y, La or Lu.", "Our PAW files hold the 4f electrons of Tb in the core, as those of a trivalent ion, so its 4f moments and levels are left out unless a method treats that shell by name."]}, "notes": ["Tb is calculated as trivalent, with its 4f electrons held in the core, so their moment and levels are left out. Its PAW file is pslibrary's, regenerated by Quantum ESPRESSO 7.5's atomic code with an added f projector that was set by agreement with VASP.", "Holding 4f in the core leaves false steps in formation energy. Beyond La's own error against measurement, our sesquioxides in plain r²SCAN are bound too weakly by 0.4 eV for each Pr, 0.25 for Nd and 0.1 for Sm, and too strongly by up to 0.1 for Tb to Er and 0.2 for Tm. Gd's and Lu's, with 4f in the valence, are 0.15 and 0.2 too weak on that scale. The steps are smaller in alloys. The energy above competing phases mostly cancels these steps. A frozen 4f shell overstates the lanthanides' contraction. In our r²SCAN tests against measured cells, insulators' volumes were typically 2% too large with Pr or Nd and 1 to 2% too small with Dy to Tm, against 0.5% too large with Y, La or Lu.", "The dispersion term of r²SCAN+D4 can change abruptly with an atom's number of neighbours. As we scaled measured crystals' cells, this put steps of up to 10 meV per atom in the energies of some with Ba. We didn't check this crystal or its elements' references for such a step. One could make its cell and energy wrong."], "structure": {"cell": {"a": 19.155, "b": 10.281, "c": 12.646}, "sites": [["Ba", "4c", 0, 0.1182, 0.25], ["Ba", "8d", 0.2277, 0.2123, 0.611], ["Tb", "8d", 0.0737, 0.3715, 0.8876], ["P", "8d", 0.1031, 0.4956, 0.1397], ["P", "8d", 0.1309, 0.0602, 0.9523], ["S", "8d", 0.0165, 0.3875, 0.0998], ["S", "8d", 0.0317, 0.1179, 0.9151], ["S", "8d", 0.0691, 0.319, 0.6688], ["S", "8d", 0.1464, 0.0678, 0.1137], ["S", "8d", 0.1498, 0.1188, 0.3952], ["S", "8d", 0.1527, 0.4338, 0.2696], ["S", "8d", 0.1686, 0.4945, 0.5143], ["S", "8d", 0.1924, 0.2059, 0.8871]], "relaxed_in": "r²SCAN+D4", "starting_structure": "a measured one from the Crystallography Open Database", "before_relaxation": {"space_group": "Pbcn", "cell": {"a": 19.113, "b": 10.261, "c": 12.616}, "sites": [["Ba", "4c", 0, 0.1196, 0.25], ["Ba", "8d", 0.2278, 0.2111, 0.6112], ["Tb", "8d", 0.0736, 0.3715, 0.887], ["P", "8d", 0.1027, 0.4954, 0.1397], ["P", "8d", 0.1312, 0.0609, 0.9514], ["S", "8d", 0.0163, 0.3868, 0.1001], ["S", "8d", 0.0316, 0.1175, 0.9142], ["S", "8d", 0.0695, 0.3189, 0.6675], ["S", "8d", 0.1469, 0.0689, 0.1127], ["S", "8d", 0.1503, 0.1181, 0.3945], ["S", "8d", 0.1528, 0.4327, 0.2698], ["S", "8d", 0.1684, 0.4938, 0.5139], ["S", "8d", 0.1929, 0.2058, 0.8854]]}}, "values": {"volume_Å3_per_atom": 24.9, "density_g_per_cm3": 3.65, "band_gap_eV": 2.71, "least_direct_gap_eV": 2.72, "magnetic_order_without_4f_moments": "none"}, "measured": ["The calculation began from the structure of COD 4000674 (Klawitter et al., Chemistry of Materials, 2005, doi:10.1021/cm051860n)."], "notes_on_the_results": {"notes": ["Relaxed Ba₃Tb₂P₄S₁₆: space group Pbcn, 100 atoms in the primitive cell, 24.90 Å³ per atom, 3.65 g/cm³", "Neighbours: Ba1 has 8 S at 3.26 to 3.41 Å [distorted BaS₈ cube]. Ba2 has 9 S at 3.23 to 3.56 Å. Tb has 8 S at 2.75 to 3.03 Å. P1 and P2 have 4 S at 2.00 to 2.08 Å. S1 and S3 have 1 P at 2.05 to 2.06 Å, 2 Tb at 2.82 to 3.03 Å and 1 Ba at 3.31 to 3.37 Å. S2 and S6 have 1 P at 2.00 to 2.05 Å, 1 Tb at 2.75 to 2.92 Å and 1 Ba at 3.26 to 3.39 Å. S4 has 1 P at 2.06 Å and 3 Ba (1 at 3.28, 1 at 3.30 and 1 at 3.33 Å). S5 has 1 P at 2.01 Å and 2 Ba at 3.25 and 3.41 Å. S7 and S8 have 1 P at 2.02 to 2.08 Å, 1 Tb at 2.79 to 2.84 Å and 2 Ba at 3.23 to 3.56 Å. The shortest Ba–P distance is 3.85 Å.", "Formation energy: −1.402 eV per atom, from bcc Ba (space group Im-3m), hcp Tb (space group P6_3/mmc; taken without spin, though weak 5d moments would lower it by about 20 meV per atom), black P (space group Cmce; measured enthalpies usually start from red P or else from white P, which lies higher) and orthorhombic S₈ (space group Fddd).", "Magnetism: no moments survive from a start with parallel spins. Tb's 4f moment is left out, since its 4f electrons are held in the core.", "Band gap (r²SCAN+D4): 2.71 eV, indirect, from Γ to a point near k = (0.06, 0.19, 0.21). At their nearest, the two edges' k-points lie 0.16 Å⁻¹ apart. The least direct gap is 2.72 eV, at a point near k = (0, 0, 0.17). Here k is in the reciprocal axes of the conventional cell."]}, "run_times": {"this_calculation": ["The learned potential PET-OMat, first guess at the structure, which DFT may not use (100 atoms): 12 s on 4 vCPUs (Intel Xeon).", "Our DFT code, r²SCAN+D4 single point, 2 runs (100 atoms): 37 s (18 k-points) and 2.1 min (4 k-points, spin-polarised) on 16 vCPUs.", "Our DFT code, r²SCAN+D4 relaxation (100 atoms, 4 k-points, 6 steps): 38 s on 16 vCPUs (AMD EPYC).", "Our DFT code, r²SCAN+D4 single point with band energies, 3 runs (100 atoms, 4 k-points): from 57 s (bands at 20 k-points) to 96 s (bands at 36 k-points) on 16 vCPUs, summing to 3.9 min.", "Together these used 1.9 vCPU-hours."]}}